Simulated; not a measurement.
{"formula": "SrCa(OH)2Br2", "space_group": "P3m1", "property": "effective masses", "method": {"name": "r²SCAN without spin–orbit coupling or phonons, as the bare bands' conductivity masses, averaged over each edge's carriers at 300 K", "program": "The DFT code and BoltzTraP2 26.3.1", "known_error": "In our tests against HSE06 with spin–orbit coupling, r²SCAN's mean masses were 8% off for the electrons of 12 semiconductors and 13% off for the holes of nine, which were mostly too light."}, "notes": ["A carrier's mass is the harmonic mean over directions.", "The distance to the next band is the least at one k-point, among the states within 0.1 eV of the edge.", "The remaining notes are on the crystal's structure and ground state.", "The gap in r²SCAN is typically 20 to 30% too narrow, by our tests."], "values": {"electron_mass_mₑ": 0.37, "electron_masses_by_direction_mₑ": {"in the ab plane": 0.38, "along c": 0.36}, "electron_density_of_states_mass_mₑ": 0.37, "effective_density_of_conduction_states_at_300_K_per_cm3": 5.6e+18, "conduction_bottom_at": "Γ", "distance_to_the_next_conduction_band_eV": 0.89, "hole_mass_mₑ": 2.6, "hole_masses_by_direction_mₑ": {"in the ab plane": 1.8, "along c": 21}, "hole_density_of_states_mass_mₑ": 4.8, "effective_density_of_valence_states_at_300_K_per_cm3": 2.7e+20, "valence_top_at": "Γ", "distance_to_the_next_valence_band_eV": 0.0}, "structure": {"cell": {"a": 4.064, "c": 10.469}, "sites": [["Sr", "1a", 0, 0, 0], ["Ca", "1b", "1/3", "2/3", 0.5002], ["O", "1c", "2/3", "1/3", 0.4462], ["O", "1c", "2/3", "1/3", 0.9338], ["H", "1c", "2/3", "1/3", 0.3538], ["H", "1c", "2/3", "1/3", 0.8414], ["Br", "1a", 0, 0, 0.6853], ["Br", "1b", "1/3", "2/3", 0.2005]], "relaxed_in": "r²SCAN", "starting_structure": "a calculated one from the Open Quantum Materials Database"}, "ground_state": {"method": "r²SCAN", "program": "dft", "energy_above_hull_meV_per_atom": 12, "magnetic_order": "none"}, "notes_on_the_results": {"notes": ["Two bands meet at the valence top, to within 5 meV."]}, "run_times": {"this_property": ["r²SCAN single point with band energies, 3 runs (8 atoms, 72 k-points): from 13 s (bands at 50 k-points) to 15 s (bands at 132 k-points) on 4 vCPUs (Intel Xeon), summing to 41 s.", "r²SCAN single point with band energies, 2 runs (8 atoms, 72 k-points, bands at 320 k-points): 6 to 9 s each on 16 vCPUs (Intel Xeon).", "BoltzTraP2, band interpolation and Boltzmann transport (8 atoms, 5 bands, 260 irreducible k-points): 10 s on 4 vCPUs (AMD EPYC).", "Together these used 7.4 vCPU-minutes."]}}